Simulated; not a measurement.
{"series": "Capture at the levels of In_Hf–Sr_Hf in monoclinic HfO₂", "what_changes": "the charge", "about": "These values are gathered from the members' own records, and the series may have further members that aren't given here. A pair of members is compared in the methods that have both. The methods disagree on it if two put it in opposite orders, each by more than any stated margin, and it's otherwise too close to tell if one is within that margin. Signs are counted likewise. A percentage is null where the mean size is within the margin. Agreement between methods doesn't show that they're right.", "quantities": [{"quantity": "the level above the valence band, in eV", "methods_and_checks": ["DFT, in supercells of 120 to 224 sites, with the screened hybrid HSE06, r²SCAN with 1/ε∞ of exact exchange (DD-r²SCAN), the middle-range hybrid HISS and plain r²SCAN. Each has its own band edges and its own curves, along the line between the two charges' minima. A small v is a vacancy. HSE06's levels passed their lab check, missing 55 measured ones, mostly in Si, Ge and GaN, by 0.13 eV on average (10% of the gap), while HISS's and r²SCAN's failed it. HSE06's differences within a host missed by 0.14 eV, nearly their own mean size, its only three in oxides were about 0.4 eV too shallow, and no gate oxide or silicon nitride was checked."], "members": [{"member": "(+2/+1)", "note": "+1 is never the stable charge. Its own record has further notes. It's outside the gap in r²SCAN. The search for starts, in HSE06 or r²SCAN, met a state well under its own lowest In_Hf–Sr_Hf(+2), at this charge or another, in which the host had rearranged further or another defect had formed. That state wasn't taken as a start. The search for starts, in HSE06 or r²SCAN, met a state well under its own lowest In_Hf–Sr_Hf(+1), at this charge or another, in which the host had rearranged further or another defect had formed. That state wasn't taken as a start.", "HSE06": 0.46, "r²SCAN": -0.14}, {"member": "(-1/-2)", "note": "-2 is never the stable charge. Its own record has further notes.", "HSE06": 1.72, "HISS": 2.32}, {"member": "(-2/-3)", "note": "-2 is never the stable charge. Its own record has further notes.", "HSE06": 1.75, "DD-r²SCAN": 2.21, "HISS": 2.23, "r²SCAN": 1.07}]}, {"quantity": "the mean of the two charges' relaxation energies, in eV", "methods_and_checks": ["DFT, in supercells of 120 to 224 sites, with the screened hybrid HSE06, r²SCAN with 1/ε∞ of exact exchange (DD-r²SCAN), the middle-range hybrid HISS and plain r²SCAN. Each has its own band edges and its own curves, along the line between the two charges' minima. A small v is a vacancy. These missed their lab check: 20 in HSE06, mostly in GaN, were too large by 0.17 eV on average (53% of their mean), as an offset and not a factor, though changes within a host were good to 28%."], "members": [{"member": "(+2/+1)", "note": "+1 is never the stable charge. Its own record has further notes. HSE06's, DD-r²SCAN's and r²SCAN's rest on an extended curve.", "HSE06": 1.4, "DD-r²SCAN": 1.39}, {"member": "(-1/-2)", "note": "-2 is never the stable charge. Its own record has further notes. In r²SCAN the relaxation energy of In_Hf–Sr_Hf(-1) is from a calculated point that the curves leave out, where the carrier has partly spread.", "HSE06": 3.3, "DD-r²SCAN": 3.43, "HISS": 3.86}, {"member": "(-2/-3)", "note": "-2 is never the stable charge. Its own record has further notes. r²SCAN's rests on an extended curve.", "HSE06": 1.41, "DD-r²SCAN": 1.47, "HISS": 1.55, "r²SCAN": 1.17}]}, {"quantity": "the classical barrier to capturing an electron, in eV, where the level is in the gap and the curves give one under 2.5", "methods_and_checks": ["DFT, in supercells of 120 to 224 sites, with the screened hybrid HSE06, r²SCAN with 1/ε∞ of exact exchange (DD-r²SCAN), the middle-range hybrid HISS and plain r²SCAN. Each has its own band edges and its own curves, along the line between the two charges' minima. A small v is a vacancy. These missed their lab check: half of 16 in HSE06 were 0.12 to 2.3 eV where the measured activation energy is under 0.09, so a high one doesn't show that the real capture is slow."], "members": [{"member": "(+2/+1)", "note": "+1 is never the stable charge. Its own record has further notes. HSE06's rests on an extended curve."}, {"member": "(-1/-2)", "note": "-2 is never the stable charge. Its own record has further notes.", "HSE06": 0.01, "DD-r²SCAN": 0.0, "HISS": 0.02, "r²SCAN": 0.0}, {"member": "(-2/-3)", "note": "-2 is never the stable charge. Its own record has further notes."}]}, {"quantity": "the classical barrier to capturing a hole, in eV, where the level is in the gap and the curves give one under 2.5", "methods_and_checks": ["DFT, in supercells of 120 to 224 sites, with the screened hybrid HSE06, r²SCAN with 1/ε∞ of exact exchange (DD-r²SCAN), the middle-range hybrid HISS and plain r²SCAN. Each has its own band edges and its own curves, along the line between the two charges' minima. A small v is a vacancy. These missed their lab check: half of 16 in HSE06 were 0.12 to 2.3 eV where the measured activation energy is under 0.09, so a high one doesn't show that the real capture is slow."], "members": [{"member": "(+2/+1)", "note": "+1 is never the stable charge. Its own record has further notes. HSE06's and DD-r²SCAN's rest on an extended curve.", "DD-r²SCAN": 0.03}, {"member": "(-1/-2)", "note": "-2 is never the stable charge. Its own record has further notes.", "DD-r²SCAN": 0.07}, {"member": "(-2/-3)", "note": "-2 is never the stable charge. Its own record has further notes. HSE06's, DD-r²SCAN's and r²SCAN's rest on an extended curve.", "HSE06": 0.08, "r²SCAN": 0.01}]}]}